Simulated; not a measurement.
{"formula": "Ba6Pt2HI3", "space_group": "C2/m", "property": "Bader charges", "method": {"name": "r²SCAN+rVV10, with Bader's analysis of the density", "program": "our DFT code", "known_error": "In our tests on over 100 crystals, our DFT code's and VASP's mean charges of an element differed by 0.01 e in the median, and by about 0.3 e at most, in perchlorates, where our DFT code's match a calculation with all the electrons."}, "notes": ["A Bader charge is not an oxidation state: in a salt it's usually smaller, and in an alloy it also counts how the atoms share the space.", "Our own script averages the atoms' charges, and gives any maximum of the density on a bond between two like atoms of a non-metal or metalloid to those atoms.", "Electrons between the atoms, as in an electride, count as an atom's unless the density has a maximum there.", "The values leave out spin–orbit coupling."], "values": {"mean_charges_e": {"Ba": 1.2, "Pt": -1.89, "H": -0.83, "I": -0.86}, "mean_basin_volumes_Å3": {"Ba": 31.3, "Pt": 42.6, "H": 18.8, "I": 50.5}}, "structure": {"cell": {"a": 7.728, "b": 13.372, "c": 8.96, "beta": 106.68}, "sites": [["Ba", "4i", 0.2652, 0, 0.7992], ["Ba", "8j", 0.232, 0.1656, 0.1992], ["Pt", "4g", 0, 0.3335, 0], ["H", "2a", 0, 0, 0], ["I", "2d", 0, 0.5, 0.5], ["I", "4h", 0, 0.1685, 0.5]], "relaxed_in": "r²SCAN+rVV10", "starting_structure": "a calculated one from the Alexandria database"}, "ground_state": {"method": "r²SCAN+rVV10", "program": "our DFT code", "energy_above_hull_meV_per_atom": 28, "magnetic_order": "none"}, "run_times": {"this_property": ["Our DFT code, r²SCAN+rVV10 single point with Bader charges (12 atoms, 192 k-points): 36 s on 16 vCPUs (Intel Xeon)."]}}